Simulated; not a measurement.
{"material": "amorphous SiO₂/largely crystalline HfO₂ with an oxide layer of Al, at 10.9×10¹⁴ cations/cm²", "family": "thinner and thicker dipole layers between amorphous silica and largely crystalline hafnia", "design": {"dopant": "Al", "codopant": null, "share": 50, "cations": 12}, "added_cations_1e14_per_cm2": {"Al": 10.88}, "method": "Learned potentials made this structure. NEP89 quenched the two films, and PET-MAD relaxed them, and then, with every mass set to 25 u, melted the middle of the stack at 5000 K, held it at 3200 K for 4.5 ps, cooled it to 1400 K in 9 ps and then to 100 K, and relaxed it. r²SCAN at 500 eV (PAW, Γ point, dipole correction) then relaxed it for up to 12 steps, towards 0.12 eV/Å. Atoms tagged 0 stayed where the potentials put them, and those tagged 2 moved as one body. The undoped stacks' and crystalline oxides' values were calculated beforehand in the DFT code, with the same PAW files. A threshold shift is the vacuum step of a blank, which is the same stack with a layer of HfO₂, less this stack's. The blank's layer has as many cations as this one. What HSE06 adds to the blank is taken from a blank with eight. No cell was tested for whether bonds still join the silica to the hafnia.", "check_against_measurements": "At this dose the method failed its check. With La, Al and Y, mean shifts from the blank were 0.37 V off, where predicting no shift gives 0.29, though the three came out in the measured order. From the stack with no layer, which wasn't the check's zero, they were 0.20 V off. The measured values were interpolated or scaled from other doses, and the other elements and quantities are unchecked at this one. Measured with Al alone, in other stacks: +40 mV for each 10¹⁴/cm² (Suarez-Segovia et al., IEEE Electron Device Letters), and +0.12 V for 0.56 nm of its oxide (Zheng et al., IEEE Transactions on Electron Devices, 2022).", "limits": "There is no silicon channel, gate metal or fixed charge, and the layer was put at the interface by hand. The potentials have no explicit long-range electrostatics. PET-MAD's energies favour large dipoles more than r²SCAN's do, so it probably exaggerates differences between layers. The slab's free faces can set its gap. The melt's height is fixed by an assumed volume for each oxide, which the added thickness mostly repeats.", "note": "This is one small glass. Its step scatters from glass to glass by 0.6 to 1.2 V, depending on the layer, so only the mean of many is a prediction. A state's shares are as the DFT code divides it among the atoms, and another division would give other shares.", "zero_of_the_shifts": "The blank only adds HfO₂ to HfO₂, which should shift nothing, yet its vacuum step lies 0.41 ± 0.05 V from that of the stack with no layer, for an unknown cause. So the zero of these shifts is unsure by about that much, and those from the blank were mostly more negative than the measured ones.", "threshold_shift_of_all_cells_V": {"mean": 0.295, "standard_error": 0.088, "cells": 125, "mean_from_the_stack_with_no_layer": 0.718}, "r2SCAN": {"vacuum_step_hafnia_less_silica_eV": -3.83, "slab_gap_eV": 2.752, "highest_filled_state_shares": {"O": 0.96, "Si": 0.03, "Hf": 0.0, "Al": 0.01}, "lowest_empty_state_shares": {"O": 0.4, "Si": 0.0, "Hf": 0.6, "Al": 0.0}, "threshold_shift_V": 1.939, "largest_force_left_eV_per_angstrom": 0.15, "dopants": {"Al": {"effective_coordination_number": 4.25, "oxygen_bond_angstrom": 1.809, "share_of_its_oxygens_on_Si": 0.39, "share_of_its_oxygens_on_Hf": 0.53}}, "Si_O_Si_bridges": 40, "oxygens_on_one_Si": 16, "O_O_bonds": 0}, "structure_from_the_learned_potentials": {"cell_angstrom": [10.5, 10.5, 29.0], "elements": "O Si O O O O O O Si Si O O O Si O O O Si O O Si O O O Si Si O Si Si Si Si O O O O O O Si Si O Si O Si O O O O O Si Si O O O Si O O O Si O O Si O Si O O Si Si O O O O O Hf O O O Hf O O O O O O O O O Hf O Hf O O O O O O O Hf O O O O O Hf O Hf O O O Hf O Hf Hf Hf O O O Hf O Hf Hf O O O Hf Hf O Hf O Hf O O Hf O O O Hf O Hf Hf Hf O Hf O O Al Al Al Al O Al O O Al O Al O Al O O O O O O O O O Al O Al O Al O O Al", "tags": "110000110001111101010001101100011000100010010101110001001001010101101000212111222211222212122122111221111212222212121111211221222122111112122111111111111111111111111111111111", "positions_angstrom": [[0.478, 4.75, 11.467], [0.791, 1.168, 9.126], [7.84, 9.416, 5.472], [8.157, 5.403, 7.262], [1.144, 0.239, 5.719], [3.814, 4.537, 5.46], [7.496, 8.795, 9.967], [6.925, 0.881, 9.437], [5.002, 1.686, 5.995], [2.759, 5.348, 6.422], [5.724, 2.92, 5.249], [4.275, 2.09, 14.161], [5.069, 9.667, 10.092], [4.916, 1.328, 15.566], [8.449, 4.414, 12.09], [6.948, 3.356, 13.892], [7.448, 3.324, 8.77], [9.468, 5.251, 11.136], [1.737, 1.59, 7.841], [3.318, 0.124, 12.227], [8.158, 5.497, 5.634], [0.932, 2.723, 5.521], [3.029, 6.828, 5.841], [9.293, 4.988, 9.572], [8.719, 8.33, 10.959], [9.995, 9.21, 8.525], [10.018, 8.619, 10.009], [1.438, 3.474, 11.059], [6.322, 9.556, 6.038], [4.019, 7.942, 6.456], [8.679, 4.283, 8.312], [5.032, 5.448, 9.865], [8.942, 6.759, 11.326], [1.177, 5.092, 6.321], [6.14, 9.698, 7.656], [0.122, 8.522, 5.476], [0.903, 9.72, 12.581], [4.744, 5.787, 8.318], [5.435, 4.437, 5.703], [9.903, 0.354, 8.574], [7.765, 4.785, 13.502], [5.652, 0.36, 5.378], [0.051, 3.935, 6.099], [4.718, 4.165, 12.23], [9.838, 3.474, 7.494], [5.177, 2.834, 9.983], [8.956, 8.503, 7.512], [1.576, 0.157, 10.14], [2.008, 9.789, 11.446], [6.24, 2.249, 8.911], [4.578, 7.365, 7.893], [5.369, 8.294, 5.625], [9.338, 4.465, 5.145], [5.985, 7.421, 13.821], [8.583, 6.984, 5.234], [2.973, 9.179, 6.366], [0.584, 2.536, 9.997], [1.333, 9.26, 6.323], [5.412, 1.902, 7.54], [2.826, 4.012, 10.407], [9.041, 8.372, 5.89], [7.001, 7.945, 15.114], [1.845, 1.586, 6.222], [6.698, 6.021, 13.35], [5.596, 4.886, 7.266], [4.425, 4.111, 10.655], [6.417, 9.837, 9.281], [3.397, 1.702, 5.812], [8.763, 9.032, 12.393], [3.217, 5.222, 8.005], [0.969, 8.95, 7.88], [6.674, 5.241, 5.005], [6.443, 7.83, 23.569], [1.065, 9.907, 19.908], [10.399, 6.092, 23.942], [9.785, 9.498, 15.047], [5.586, 7.191, 16.579], [6.767, 0.928, 18.701], [2.341, 9.588, 23.99], [5.146, 9.579, 23.939], [2.66, 4.332, 22.166], [10.44, 4.343, 21.979], [6.683, 8.064, 18.139], [4.166, 4.458, 18.157], [2.342, 6.082, 23.984], [7.915, 0.833, 22.178], [6.441, 0.831, 23.566], [7.587, 9.584, 23.995], [10.487, 4.095, 19.894], [10.446, 0.835, 21.982], [6.617, 6.169, 19.939], [10.391, 2.595, 23.933], [2.665, 0.833, 22.174], [6.466, 1.056, 15.251], [5.196, 7.825, 21.981], [7.918, 7.838, 22.185], [2.449, 9.394, 18.659], [5.602, 8.415, 12.652], [6.425, 5.572, 17.332], [5.189, 4.329, 21.973], [2.335, 2.587, 23.984], [1.197, 2.195, 19.682], [2.793, 2.69, 18.492], [6.4, 9.51, 20.232], [10.483, 5.841, 15.367], [10.448, 7.849, 21.99], [1.557, 6.226, 16.712], [7.912, 4.339, 22.172], [3.78, 6.082, 22.456], [7.582, 2.584, 23.984], [9.03, 6.088, 22.469], [1.192, 4.336, 23.562], [2.582, 6.14, 18.285], [5.195, 0.826, 21.978], [2.857, 8.454, 11.196], [5.144, 6.075, 23.934], [5.372, 7.791, 19.851], [9.265, 9.849, 20.45], [7.963, 9.651, 18.878], [8.276, 6.193, 18.524], [5.14, 2.583, 23.931], [0.818, 4.124, 14.933], [8.373, 9.649, 16.923], [1.198, 7.838, 23.572], [1.192, 0.836, 23.567], [3.988, 6.188, 20.287], [3.781, 9.583, 22.461], [7.587, 6.08, 23.993], [9.025, 2.588, 22.459], [1.74, 2.183, 16.84], [10.397, 9.596, 23.953], [3.776, 2.583, 22.455], [4.213, 2.603, 20.208], [6.822, 3.471, 19.436], [3.912, 9.411, 20.239], [8.139, 2.502, 18.384], [7.227, 3.136, 16.717], [6.438, 4.332, 23.561], [5.129, 0.672, 19.852], [9.034, 9.588, 22.473], [2.666, 7.835, 22.177], [5.313, 4.545, 19.92], [9.394, 5.802, 20.293], [1.524, 7.574, 19.265], [10.181, 8.87, 13.421], [2.778, 1.484, 13.224], [2.282, 0.596, 16.095], [0.659, 2.52, 15.36], [9.525, 0.822, 18.33], [4.43, 9.136, 11.577], [4.051, 7.712, 17.992], [4.678, 2.354, 16.84], [9.856, 0.089, 16.546], [1.619, 1.19, 14.581], [5.102, 3.706, 13.824], [1.762, 4.505, 19.075], [5.545, 3.986, 16.801], [9.072, 6.836, 16.66], [4.713, 7.223, 14.827], [9.287, 4.285, 18.252], [1.856, 2.623, 12.354], [3.467, 0.691, 18.57], [4.973, 4.584, 15.296], [3.917, 0.076, 15.829], [9.263, 2.456, 20.315], [9.194, 7.935, 19.034], [8.616, 8.324, 15.772], [9.478, 1.77, 15.689], [0.057, 8.337, 20.122], [1.23, 10.031, 17.033], [10.454, 0.888, 20.054], [8.757, 4.915, 14.731], [10.425, 7.227, 14.044], [7.697, 2.322, 15.225]]}, "structure_after_r2SCAN": {"cell_angstrom": [10.5, 10.5, 29.0], "elements": "O Si O O O O O O Si Si O O O Si O O O Si O O Si O O O Si Si O Si Si Si Si O O O O O O Si Si O Si O Si O O O O O Si Si O O O Si O O O Si O O Si O Si O O Si Si O O O O O Hf O O O Hf O O O O O O O O O Hf O Hf O O O O O O O Hf O O O O O Hf O Hf O O O Hf O Hf Hf Hf O O O Hf O Hf Hf O O O Hf Hf O Hf O Hf O O Hf O O O Hf O Hf Hf Hf O Hf O O Al Al Al Al O Al O O Al O Al O Al O O O O O O O O O Al O Al O Al O O Al", "tags": "110000110001111101010001101100011000100010010101110001001001010101101000212111222211222212122122111221111212222212121111211221222122111112122111111111111111111111111111111111", "positions_angstrom": [[0.394, 4.792, 11.45], [0.756, 1.191, 9.102], [7.84, 9.416, 5.472], [8.157, 5.403, 7.262], [1.144, 0.239, 5.719], [3.814, 4.537, 5.46], [7.378, 8.747, 9.902], [6.909, 0.894, 9.458], [5.002, 1.686, 5.995], [2.759, 5.348, 6.422], [5.724, 2.92, 5.249], [4.007, 2.171, 14.125], [4.986, 9.778, 10.053], [4.614, 1.384, 15.509], [8.36, 4.453, 12.102], [6.642, 3.382, 13.768], [7.448, 3.324, 8.77], [9.38, 5.295, 11.138], [1.737, 1.59, 7.841], [3.151, 0.106, 12.249], [8.158, 5.497, 5.634], [0.932, 2.723, 5.521], [3.029, 6.828, 5.841], [9.213, 5.042, 9.582], [8.6, 8.351, 10.892], [9.995, 9.21, 8.525], [9.944, 8.619, 10.008], [1.343, 3.523, 10.981], [6.322, 9.556, 6.038], [4.019, 7.942, 6.456], [8.679, 4.283, 8.312], [4.998, 5.455, 9.87], [8.875, 6.809, 11.378], [1.177, 5.092, 6.321], [6.14, 9.698, 7.656], [0.122, 8.522, 5.476], [0.794, 9.522, 12.572], [4.744, 5.787, 8.318], [5.435, 4.437, 5.703], [9.903, 0.354, 8.574], [7.508, 4.79, 13.424], [5.652, 0.36, 5.378], [0.051, 3.935, 6.099], [4.513, 4.22, 12.169], [9.838, 3.474, 7.494], [5.14, 2.85, 9.967], [8.956, 8.503, 7.512], [1.468, 0.19, 10.188], [1.883, 9.739, 11.43], [6.228, 2.26, 8.904], [4.578, 7.365, 7.893], [5.369, 8.294, 5.625], [9.338, 4.465, 5.145], [5.783, 7.455, 13.707], [8.583, 6.984, 5.234], [2.973, 9.179, 6.366], [0.492, 2.57, 9.948], [1.333, 9.26, 6.323], [5.412, 1.902, 7.54], [2.732, 4.012, 10.307], [9.041, 8.372, 5.89], [6.753, 7.904, 15.045], [1.845, 1.586, 6.222], [6.477, 6.04, 13.241], [5.596, 4.886, 7.266], [4.329, 4.117, 10.583], [6.355, 9.87, 9.26], [3.397, 1.702, 5.812], [8.554, 9.158, 12.27], [3.217, 5.222, 8.005], [0.969, 8.95, 7.88], [6.674, 5.241, 5.005], [5.978, 7.912, 23.431], [0.611, 9.98, 19.779], [9.934, 6.173, 23.805], [9.477, 9.746, 14.898], [5.242, 7.165, 16.418], [6.344, 0.965, 18.536], [1.876, 9.67, 23.852], [4.681, 9.661, 23.801], [2.195, 4.414, 22.028], [9.976, 4.425, 21.841], [6.278, 8.08, 18.002], [3.708, 4.513, 18.045], [1.877, 6.164, 23.846], [7.451, 0.915, 22.04], [5.977, 0.913, 23.428], [7.123, 9.666, 23.858], [10.046, 4.145, 19.77], [9.982, 0.916, 21.844], [6.161, 6.25, 19.898], [9.927, 2.677, 23.795], [2.201, 0.914, 22.037], [6.17, 1.107, 15.223], [4.732, 7.906, 21.843], [7.454, 7.919, 22.047], [2.015, 9.466, 18.546], [5.499, 8.48, 12.547], [5.996, 5.567, 17.367], [4.724, 4.411, 21.835], [1.871, 2.669, 23.847], [0.731, 2.258, 19.55], [2.346, 2.769, 18.395], [5.948, 9.574, 20.062], [10.07, 5.83, 15.381], [9.984, 7.93, 21.852], [1.162, 6.283, 16.628], [7.448, 4.42, 22.035], [3.315, 6.164, 22.318], [7.118, 2.666, 23.846], [8.566, 6.169, 22.331], [0.727, 4.418, 23.425], [2.181, 6.207, 18.212], [4.73, 0.908, 21.84], [2.783, 8.457, 11.112], [4.68, 6.157, 23.797], [4.937, 7.865, 19.697], [8.794, 9.965, 20.31], [7.544, 9.687, 18.69], [7.846, 6.249, 18.447], [4.676, 2.664, 23.794], [0.465, 4.192, 14.83], [8.151, 9.522, 16.81], [0.733, 7.919, 23.435], [0.728, 0.918, 23.429], [3.526, 6.261, 20.158], [3.317, 9.665, 22.323], [7.123, 6.162, 23.856], [8.561, 2.67, 22.321], [1.366, 2.249, 16.714], [9.933, 9.677, 23.816], [3.311, 2.665, 22.317], [3.741, 2.676, 20.098], [6.349, 3.469, 19.34], [3.467, 9.496, 20.118], [7.702, 2.547, 18.265], [6.854, 3.209, 16.602], [5.973, 4.414, 23.423], [4.706, 0.75, 19.702], [8.57, 9.67, 22.335], [2.202, 7.917, 22.04], [4.89, 4.629, 19.782], [8.946, 5.848, 20.191], [1.093, 7.647, 19.162], [9.883, 9.013, 13.361], [2.577, 1.508, 13.155], [1.948, 0.662, 15.991], [0.328, 2.565, 15.193], [9.086, 0.895, 18.18], [4.318, 9.2, 11.494], [3.653, 7.754, 17.853], [4.334, 2.414, 16.774], [9.474, 0.172, 16.42], [1.331, 1.249, 14.456], [4.82, 3.786, 13.76], [1.321, 4.579, 18.979], [5.174, 4.026, 16.73], [8.705, 6.805, 16.667], [4.45, 7.3, 14.645], [8.859, 4.328, 18.15], [1.736, 2.687, 12.292], [3.038, 0.763, 18.447], [4.696, 4.706, 15.226], [3.592, 0.146, 15.752], [8.808, 2.512, 20.193], [8.739, 7.987, 19.004], [8.472, 8.27, 15.534], [9.136, 1.872, 15.581], [-0.367, 8.412, 20.002], [0.865, 10.119, 16.929], [9.986, 0.953, 19.916], [8.384, 4.847, 14.757], [9.68, 7.422, 14.276], [7.387, 2.399, 15.118]]}, "run_times": ["melt and quench of 2 cells with the learned potential PET-MAD, 64 runs (174 atoms): 3,056 to 6,190 s each on 4 vCPUs (AMD EPYC).", "r²SCAN relaxation, 128 runs (174 atoms): 103 to 1,002 s each on 16 vCPUs (AMD EPYC, Intel Xeon).", "HSE06 single point, 4 runs (174 atoms): 357 to 930 s each on 16 vCPUs (AMD EPYC, Intel Xeon)."]}